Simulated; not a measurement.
{"formula": "Sm6Co2Ga", "space_group": "Immm", "property": "magnetic ground state among collinear orders", "method": {"name": "r²SCAN", "program": "our DFT code", "known_error": "On metals of V to Ni other than oxides and halides in our tests, it told rightly whether a magnet has a net moment or is an antiferromagnet in 82 of 96, made strong magnets' net moments 14% too large on average, and gave moments to 13 of 22 that have no magnetic order. Its competing phases and elements may have used any of our builds. Put on one zero, their energies agreed within 0.13 meV per atom in nine of ten, but about one magnetic run in fifty ended in another state."}, "notes": ["The moments are spins alone, and a site's is that within a sphere whose radius is about 0.4 of its atom's shortest bond.", "A label such as Sm1 counts that element's sites, in the structure's order.", "Sm is calculated as trivalent, with its 4f electrons held in the core, so their moment and levels are left out. Its PAW file is pslibrary's, regenerated with an added f projector that was set by agreement with VASP.", "r²SCAN puts the magnetic metals Cr, Fe and Co too low in energy beside many of their compounds, so one that has been made can seem unstable, most of all where that element is among its competing phases.", "Plain r²SCAN's moments in the antiferromagnetic metals that we tested were about right where the measured ones are large, but 1 to 2 μB too high where those are about 2 μB or less. Plain r²SCAN also gives moments, small or large, to many metals that have no magnetic order."], "caution": "Some of these results are doubtful; see the notes after them.", "values": {"magnetic_order_without_4f_moments": "antiferromagnetic", "kind_of_order_is_decided_in_this_method": true, "net_moment_without_4f_moments_μB_per_formula_unit": 0.0, "site_moments_without_4f_moments_μB": {"Sm1": [0.12, -0.12], "Sm2": [0.11, -0.11], "Co1": [1.07, -1.07], "Co2": [0.96, -0.96], "Ga2": [0.04, -0.04]}, "list_of_orders": [{"order": "the ground state's order (spins opposed in none of the Co2–Co2 pairs at 2.21 Å, none of the Co1–Co2 pairs at 4.21 Å and all at 5.85 Å)", "energy_meV_per_magnetic_atom": -22}, {"order": "spins opposed in none of the Co2–Co2 pairs at 2.21 Å, none of the Co1–Co2 pairs at 4.21 Å and half at 5.85 Å", "energy_meV_per_magnetic_atom": -17.6}, {"order": "spins opposed in none of the Co2–Co2 pairs at 2.21 Å, all of the Co1–Co2 pairs at 4.21 Å and half at 5.85 Å", "energy_meV_per_magnetic_atom": -17.1}, {"order": "spins opposed in all of the Co2–Co2 pairs at 2.21 Å, all of the Co1–Co2 pairs at 4.21 Å and half at 5.85 Å (0.4 to 1.0 μB on Co)", "energy_meV_per_magnetic_atom": -4.3}, {"order": "parallel spins on Co1 and Co2", "energy_meV_per_magnetic_atom": 0}]}, "structure": {"cell": {"a": 9.388, "b": 9.897, "c": 10.009}, "sites": [["Sm", "8l", 0, 0.306, 0.2383], ["Sm", "8m", 0.1866, 0, 0.1718], ["Sm", "8n", 0.28, 0.3221, 0], ["Co", "4g", 0, 0.1681, 0], ["Co", "4i", 0, 0, 0.3896], ["Ga", "2b", 0, 0.5, 0.5], ["Ga", "2d", 0.5, 0, 0.5]], "relaxed_in": "r²SCAN", "starting_structure": "a calculated one from the Materials Project"}, "ground_state": {"method": "r²SCAN", "program": "our DFT code", "energy_above_hull_meV_per_atom": 25}, "notes_on_the_results": {"notes": ["By their coarse meshes of k-points, the list's energies can be several meV off.", "Spins are parallel out to 4.24 Å, and opposed in all of the Co1–Co2 pairs at 5.83 Å and in none at 6.33 Å. The spins form alternating (100) layers, 4.7 Å apart.", "This is the lowest state found from 19 collinear starts. The list's distances and energies, per Co, are from rougher runs with fewer k-points, on the structure relaxed from parallel spins. With the two compared states relaxed and with the full k-points, this state lies 24 meV per Co below the state whose large Co spins are parallel. The list leaves out further states, from −14.8 up."]}}